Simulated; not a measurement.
{"formula": "Ba3CaRu2O9", "space_group": "P6_3/mmc", "property": "band gap and magnetic moments under pressure", "method": {"name": "r²SCAN, from cells of slightly less and more volume with the shape and atoms relaxed, at 0 K", "program": "dft", "known_error": "In our tests of r²SCAN on nine mostly stiff crystals without moments, the gap's dE/d ln V was on average 1.0 eV from the measured one and its dE/dP 7 meV per GPa, though a soft crystal's error per GPa can be many times that, and those tests say nothing of a magnet's slopes."}, "notes": ["The remaining notes are on the crystal's structure and ground state.", "r²SCAN can choose the wrong magnetic order, or give one to a crystal that really has none."], "caution": "Some of these results are doubtful; see the notes after them.", "structure": {"cell": {"a": 5.906, "c": 14.592}, "sites": [["Ba", "2b", 0, 0, 0.25], ["Ba", "4f", "1/3", "2/3", 0.0954], ["Ca", "2a", 0, 0, 0], ["Ru", "4f", "1/3", "2/3", 0.6585], ["O", "6h", 0.5155, 0.031, 0.25], ["O", "12k", 0.1779, 0.3558, 0.5896]], "relaxed_in": "r²SCAN", "starting_structure": "a measured one from the Crystallography Open Database"}, "values": {"gap_slope_with_pressure_meV_per_GPa": null, "gap_slope_with_log_volume_eV": null, "least_direct_gap_slope_with_log_volume_eV": null, "log_moment_slope_with_log_volume": 0.51, "hydrostatic_bulk_modulus_GPa": 104}, "ground_state": {"method": "r²SCAN", "program": "dft", "energy_above_hull_meV_per_atom": 0, "band_gap_eV": 1.43, "magnetic_order": "antiferromagnetic"}, "notes_on_the_results": {"notes": ["With 2% less and more volume (steps of 0.02 in ln V), and the shape and atoms relaxed, in the same magnetic order, the pressure changes by +2.15 and −2.00 GPa, which is a bulk modulus of 104 GPa. Each 1% of volume changes a by 0.31% and c by 0.37%.", "The r²SCAN gap changes by −32 meV when squeezed and by +20 meV when stretched. Those make no single slope. The squeezed side alone gives a dE/d ln V of 1.62 eV and the stretched side 0.98, and neither counts as a result.", "The least direct gap changes by −34 meV when squeezed and by +18 meV when stretched. Those make no single slope. The squeezed side alone gives a dE/d ln V of 1.68 eV and the stretched side 0.92, and neither counts as a result.", "The integral of the spin density's size, which is 0.37 μB per atom, changes by −1.18% when squeezed and by +0.85% when stretched, so d ln m/d ln V is 0.51.", "Its elastic constants didn't settle whether the structure is mechanically stable, and these results are for it with its symmetry kept.", "The remaining notes are on the crystal's structure and ground state.", "Without a U, the gap in r²SCAN of a compound with moments on an open d shell can be several times too narrow.", "The ground state leaves out spin–orbit coupling, which is strong on Ru, and can change or remove the moments, and with them the order and any gap."]}, "run_times": {"this_property": ["r²SCAN relaxation in a fixed cell, 5 runs (30 atoms, 147 k-points, spin-polarised): from 50 s (2 steps) to 92 s (6 steps) on 16 vCPUs (AMD EPYC), summing to 6.2 min.", "r²SCAN single point with band energies, 3 runs (30 atoms, 147 k-points, bands at 21 k-points, spin-polarised): 38 to 50 s each on 16 vCPUs (AMD EPYC), summing to 2.2 min.", "Together these used 2.3 vCPU-hours."]}}